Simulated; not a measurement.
{"formula": "CeAg3Br8", "space_group": "R-3m", "property": "orbital make-up of the electronic states", "method": {"name": "r²SCAN+rVV10, with Löwdin's projections of the states", "program": "our DFT code", "known_error": "In our tests on 61 crystals, our DFT code and VASP agreed within 0.05 eV on a centre and 1 point on a share nine times in ten, but another choice of orbitals often changes a share by 10 to 60% of itself, and typically moves a centre by 0.1 eV, or by 0.3 for an early metal's d and 0.7 for a metal's p."}, "notes": ["Our DFT code projects the states on free atoms' orbitals, made orthogonal by Löwdin's method, and our own script averages over energy, so counts and shares are approximate.", "A shell's centre is the mean energy of the middle 80% of its filled states, over all its element's atoms, and its marks are the means around their 10% and 90% points. Its count includes its share of the bonds, so a formally empty shell has one too.", "Energies are from the Fermi level, and states are counted down to −12 eV, or −17 for Ce 5d and Br 4p. A shell may have gaps between its marks, so its centre is a mean and needn't be a level. Weight in a distant band can pull a mark far out, and the centre too.", "Densities of states are of both spins, and are converged to about 5%, except beside narrow peaks and in dips. Those at the Fermi level are averaged over about 0.1 eV, so beside a steep edge they take in its tail.", "The rest of the states lies in shells that aren't named, such as most elements' outer s, or in no orbital, as between the atoms. Most metals' empty p shells aren't projected on, so their neighbours' counts and shares take in part of that weight.", "The d shell of Ce is wide enough to take in part of the neighbours' states, so its weight in the filled states and at the Fermi level can be too high.", "These states are calculated without spin–orbit coupling, which would split Br 4p and Ce 4f.", "The remaining notes are on the crystal's structure and ground state.", "r²SCAN leaves the 4f electron of trivalent Ce at the Fermi level, which can make an insulator a metal. A partly filled 4f shell has several states in r²SCAN, and a calculation can end in one that is up to 0.1 eV per atom above the lowest.", "Without a U, r²SCAN+rVV10 can turn an insulating oxide or halide with moments into a metal.", "r²SCAN+rVV10 can give a metal moments that are too large, or that the real one lacks, and can choose the wrong order."], "structure": {"cell": {"a": 7.982, "c": 18.849}, "sites": [["Ag", "9d", 0.5, 0, 0.5], ["Ce", "3b", 0, 0, 0.5], ["Br", "6c", 0, 0, 0.24], ["Br", "18h", 0.1621, 0.8379, 0.5895]], "relaxed_in": "r²SCAN+rVV10", "starting_structure": "a calculated one from the Alexandria database"}, "values": {"filled_shells": {"Ag 4d": {"electrons_per_atom": 9.8, "centre_eV": -2.77, "lower_mark_eV": -3.9, "upper_mark_eV": -1.0}, "Ce 5d": {"electrons_per_atom": 2.0, "centre_eV": null, "lower_mark_eV": null, "upper_mark_eV": -1.9}, "Ce 4f": {"electrons_per_atom": 1.0, "centre_eV": -1.46, "lower_mark_eV": -2.5, "upper_mark_eV": -0.4}, "Br 4p": {"electrons_per_atom": 5.3, "centre_eV": -2.42, "lower_mark_eV": -3.9, "upper_mark_eV": -0.6}}, "states_at_the_fermi_level_per_eV_per_atom": 0.68, "mean_states_per_eV_per_atom_in_ranges_from_the_fermi_level": {"−1.5 to 0 eV": 0.8, "−0.3 to 0 eV": 0.88, "0 to 0.3 eV": 0.27, "0 to 1.5 eV": 0.83}, "shares_at_the_fermi_level_percent": {"Br 4p": 62, "Ag 4d": 31, "Ce 4f": 4, "Ce 5d": 1, "the rest": 2}, "states_at_the_fermi_level_per_eV_per_atom_of_its_element": {"Ag 4d": 0.85, "Ce 5d": 0.1, "Ce 4f": 0.31, "Br 4p": 0.63}}, "ground_state": {"method": "r²SCAN+rVV10", "program": "our DFT code", "energy_above_hull_meV_per_atom": 22, "magnetic_order": "ferromagnetic", "kind_of_order_is_decided_in_this_method": false}, "notes_on_the_results": {"notes": ["Part of Ce 5d lies far down, among the s bands, which pull its lower mark down to −14.6 eV, and can pull its centre too, which comes out at −4.29 eV, so neither is given as a value.", "Within 1.5 eV of the Fermi level the density of states, per eV and atom and averaged over about 0.1 eV, is highest (2.91) at +0.65 eV. It stays above half of that from +0.48 to +0.88 eV. Within 1.5 eV of the Fermi level it is lowest (0.000) at the upper end of that range.", "The remaining notes are on the crystal's structure and ground state.", "The crystal's relaxation began in space group C2/m with 12 atoms in the primitive cell, and ended within 0.03 Å of the higher symmetry of space group R-3m.", "The ground state's Fermi level lies about 0.1 eV below a gap of about 0.4 eV, with 1 hole between them for every 12 atoms."]}, "run_times": {"this_property": ["Our DFT code, r²SCAN+rVV10 single point with density of states (12 atoms, 6×6×6 k-mesh, 10×10×10 k-mesh for the density of states, spin-polarised): 2.1 min on 16 vCPUs (AMD EPYC)."]}}